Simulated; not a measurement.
{"formula": "Bi2GeO5", "space_group": "C2/c", "property": "infrared spectrum", "method": {"name": "r²SCAN, from the harmonic vibrations at Γ and the Born charges", "program": "dft", "known_error": "In our tests of r²SCAN on 200 measured infrared and Raman lines of 41 crystals, half of the frequencies were within 1.6% and nine in ten within 7%, soft ones worst, but no intensity was compared with a measurement."}, "notes": ["By symmetry, the optical modes are 24Ag + 24Bg, seen in Raman spectra alone; and 23Au + 22Bu, seen in infrared spectra alone.", "Only a few kinds of bond are examined in naming a mode's motion, so it may also stretch others.", "The lines are at their harmonic, transverse frequencies. Stability away from Γ wasn't calculated. Intensities are areas, averaged over directions and for a mole of the formula as it's written. A relative one has the largest as 100, and is null where symmetry forbids the line. Brackets give the direction of the field that is absorbed. Only the main shares of the kinetic energy are given.", "The values leave out spin–orbit coupling.", "The remaining notes are on the crystal's structure and ground state.", "With spin–orbit coupling a gap in r²SCAN is usually too narrow, so it needn't be nearer the real one than the gap without."], "caution": "Some of these results are doubtful; see the notes after them.", "structure": {"cell": {"a": 15.097, "b": 7.027, "c": 11.242, "beta": 122.27}, "sites": [["Bi", "8f", 0.0461, 0.2442, 0.4911], ["Bi", "8f", 0.1431, 0.1114, 0.8463], ["Ge", "8f", 0.1825, 0.4088, 0.3141], ["O", "8f", 0.0239, 0.086, 0.9079], ["O", "8f", 0.0883, 0.5072, 0.1515], ["O", "8f", 0.1263, 0.2017, 0.3339], ["O", "8f", 0.1982, 0.1339, 0.6727], ["O", "8f", 0.2046, 0.4357, 0.9504]], "relaxed_in": "r²SCAN", "starting_structure": "a calculated one from the Alexandria database"}, "values": {"infrared_active_lines": 45, "strongest_line_cm-1": 352, "its_intensity_km_per_mol": 744, "total_intensity_km_per_mol": 8074, "highest_polar_longitudinal_frequency_cm-1": 804, "lines": [{"frequency_cm-1": 37, "symmetry": "Bu (⊥ b)", "relative_intensity": 2, "raman_active": false, "kinetic_energy": "Bi 77%, O 21%"}, {"frequency_cm-1": 40, "symmetry": "Bu (⊥ b)", "relative_intensity": 5, "raman_active": false, "kinetic_energy": "Bi 82%"}, {"frequency_cm-1": 43, "symmetry": "Au (∥ b)", "relative_intensity": 24, "raman_active": false, "kinetic_energy": "Bi 75%, O 17%"}, {"frequency_cm-1": 53, "symmetry": "Au (∥ b)", "relative_intensity": 0, "raman_active": false, "kinetic_energy": "Bi 86%"}, {"frequency_cm-1": 61, "symmetry": "Ag", "relative_intensity": null, "raman_active": true, "kinetic_energy": "Bi 60%, O 25%"}, {"frequency_cm-1": 62, "symmetry": "Bg", "relative_intensity": null, "raman_active": true, "kinetic_energy": "Bi 85%"}, {"frequency_cm-1": 63, "symmetry": "Bg", "relative_intensity": null, "raman_active": true, "kinetic_energy": "Bi 91%"}, {"frequency_cm-1": 65, "symmetry": "Au (∥ b)", "relative_intensity": 0, "raman_active": false, "kinetic_energy": "Bi 95%"}, {"frequency_cm-1": 65, "symmetry": "Ag", "relative_intensity": null, "raman_active": true, "kinetic_energy": "Bi 64%, O 22%"}, {"frequency_cm-1": 72, "symmetry": "Ag", "relative_intensity": null, "raman_active": true, "kinetic_energy": "Bi 84%"}, {"frequency_cm-1": 73, "symmetry": "Bu (⊥ b)", "relative_intensity": 2, "raman_active": false, "kinetic_energy": "Bi 88%"}, {"frequency_cm-1": 82, "symmetry": "Bg", "relative_intensity": null, "raman_active": true, "kinetic_energy": "Bi 85%"}, {"frequency_cm-1": 93, "symmetry": "Bg", "relative_intensity": null, "raman_active": true, "kinetic_energy": "Bi 58%, O 32%"}, {"frequency_cm-1": 93, "symmetry": "Au (∥ b)", "relative_intensity": 0, "raman_active": false, "kinetic_energy": "Bi 55%, O 44%"}, {"frequency_cm-1": 93, "symmetry": "Ag", "relative_intensity": null, "raman_active": true, "kinetic_energy": "Bi 85%"}, {"frequency_cm-1": 98, "symmetry": "Bg", "relative_intensity": null, "raman_active": true, "kinetic_energy": "Bi 63%, O 18%, Ge 18%"}, {"frequency_cm-1": 100, "symmetry": "Ag", "relative_intensity": null, "raman_active": true, "kinetic_energy": "Bi 89%"}, {"frequency_cm-1": 101, "symmetry": "Au (∥ b)", "relative_intensity": 9, "raman_active": false, "kinetic_energy": "O 61%, Ge 26%"}, {"frequency_cm-1": 102, "symmetry": "Bu (⊥ b)", "relative_intensity": 7, "raman_active": false, "kinetic_energy": "O 77%", "motion": "turns GeO₄ groups"}, {"frequency_cm-1": 105, "symmetry": "Bg", "relative_intensity": null, "raman_active": true, "kinetic_energy": "O 55%, Bi 37%"}, {"frequency_cm-1": 106, "symmetry": "Ag", "relative_intensity": null, "raman_active": true, "kinetic_energy": "Bi 63%, O 23%"}, {"frequency_cm-1": 110, "symmetry": "Au (∥ b)", "relative_intensity": 24, "raman_active": false, "kinetic_energy": "O 54%, Ge 24%, Bi 22%"}, {"frequency_cm-1": 112, "symmetry": "Bg", "relative_intensity": null, "raman_active": true, "kinetic_energy": "Bi 44%, O 37%, Ge 19%"}, {"frequency_cm-1": 117, "symmetry": "Bu (⊥ b)", "relative_intensity": 34, "raman_active": false, "kinetic_energy": "O 62%, Bi 32%"}, {"frequency_cm-1": 124, "symmetry": "Ag", "relative_intensity": null, "raman_active": true, "kinetic_energy": "O 82%", "motion": "turns GeO₄ groups"}, {"frequency_cm-1": 124, "symmetry": "Bg", "relative_intensity": null, "raman_active": true, "kinetic_energy": "O 53%, Bi 43%"}, {"frequency_cm-1": 127, "symmetry": "Ag", "relative_intensity": null, "raman_active": true, "kinetic_energy": "O 63%, Bi 20%, Ge 17%"}, {"frequency_cm-1": 127, "symmetry": "Bu (⊥ b)", "relative_intensity": 25, "raman_active": false, "kinetic_energy": "O 50%, Ge 26%, Bi 25%"}, {"frequency_cm-1": 134, "symmetry": "Au (∥ b)", "relative_intensity": 7, "raman_active": false, "kinetic_energy": "O 47%, Bi 46%"}, {"frequency_cm-1": 136, "symmetry": "Au (∥ b)", "relative_intensity": 25, "raman_active": false, "kinetic_energy": "Bi 67%, O 23%"}, {"frequency_cm-1": 139, "symmetry": "Ag", "relative_intensity": null, "raman_active": true, "kinetic_energy": "Bi 64%, O 34%"}, {"frequency_cm-1": 140, "symmetry": "Bu (⊥ b)", "relative_intensity": 20, "raman_active": false, "kinetic_energy": "Bi 56%, O 31%"}, {"frequency_cm-1": 149, "symmetry": "Au (∥ b)", "relative_intensity": 0, "raman_active": false, "kinetic_energy": "O 69%, Ge 23%"}, {"frequency_cm-1": 155, "symmetry": "Bg", "relative_intensity": null, "raman_active": true, "kinetic_energy": "O 73%, Ge 17%"}, {"frequency_cm-1": 167, "symmetry": "Bg", "relative_intensity": null, "raman_active": true, "kinetic_energy": "O 41%, Ge 31%, Bi 27%"}, {"frequency_cm-1": 171, "symmetry": "Ag", "relative_intensity": null, "raman_active": true, "kinetic_energy": "O 64%, Ge 19%, Bi 18%"}, {"frequency_cm-1": 175, "symmetry": "Bu (⊥ b)", "relative_intensity": 19, "raman_active": false, "kinetic_energy": "O 56%, Bi 29%", "motion": "stretches Bi–O"}, {"frequency_cm-1": 186, "symmetry": "Bu (⊥ b)", "relative_intensity": 25, "raman_active": false, "kinetic_energy": "O 55%, Ge 27%, Bi 18%", "motion": "shifts GeO₄ groups"}, {"frequency_cm-1": 189, "symmetry": "Ag", "relative_intensity": null, "raman_active": true, "kinetic_energy": "O 48%, Ge 41%", "motion": "shifts GeO₄ groups"}, {"frequency_cm-1": 191, "symmetry": "Au (∥ b)", "relative_intensity": 5, "raman_active": false, "kinetic_energy": "O 72%, Bi 27%", "motion": "turns GeO₄ groups"}, {"frequency_cm-1": 193, "symmetry": "Bu (⊥ b)", "relative_intensity": 2, "raman_active": false, "kinetic_energy": "O 82%"}, {"frequency_cm-1": 195, "symmetry": "Bg", "relative_intensity": null, "raman_active": true, "kinetic_energy": "O 43%, Bi 31%, Ge 25%"}, {"frequency_cm-1": 212, "symmetry": "Ag", "relative_intensity": null, "raman_active": true, "kinetic_energy": "O 90%", "motion": "turns GeO₄ groups"}, {"frequency_cm-1": 216, "symmetry": "Bg", "relative_intensity": null, "raman_active": true, "kinetic_energy": "O 91%", "motion": "stretches Bi–O"}, {"frequency_cm-1": 225, "symmetry": "Bu (⊥ b)", "relative_intensity": 56, "raman_active": false, "kinetic_energy": "O 93%", "motion": "stretches Bi–O"}, {"frequency_cm-1": 233, "symmetry": "Bg", "relative_intensity": null, "raman_active": true, "kinetic_energy": "O 65%, Ge 24%"}, {"frequency_cm-1": 236, "symmetry": "Au (∥ b)", "relative_intensity": 24, "raman_active": false, "kinetic_energy": "O 68%, Ge 19%"}, {"frequency_cm-1": 249, "symmetry": "Au (∥ b)", "relative_intensity": 2, "raman_active": false, "kinetic_energy": "O 70%, Ge 27%"}, {"frequency_cm-1": 251, "symmetry": "Bu (⊥ b)", "relative_intensity": 7, "raman_active": false, "kinetic_energy": "O 98%", "motion": "stretches Bi–O"}, {"frequency_cm-1": 252, "symmetry": "Ag", "relative_intensity": null, "raman_active": true, "kinetic_energy": "O 90%", "motion": "stretches Bi–O"}, {"frequency_cm-1": 258, "symmetry": "Au (∥ b)", "relative_intensity": 20, "raman_active": false, "kinetic_energy": "O 92%", "motion": "stretches Bi–O"}, {"frequency_cm-1": 281, "symmetry": "Ag", "relative_intensity": null, "raman_active": true, "kinetic_energy": "O 78%, Ge 20%", "motion": "bends GeO₄ groups"}, {"frequency_cm-1": 284, "symmetry": "Au (∥ b)", "relative_intensity": 46, "raman_active": false, "kinetic_energy": "O 71%, Ge 26%", "motion": "bends GeO₄ groups"}, {"frequency_cm-1": 286, "symmetry": "Bg", "relative_intensity": null, "raman_active": true, "kinetic_energy": "O 96%", "motion": "stretches Bi–O"}, {"frequency_cm-1": 287, "symmetry": "Bu (⊥ b)", "relative_intensity": 22, "raman_active": false, "kinetic_energy": "O 67%, Ge 31%", "motion": "bends GeO₄ groups"}, {"frequency_cm-1": 302, "symmetry": "Au (∥ b)", "relative_intensity": 3, "raman_active": false, "kinetic_energy": "O 97%", "motion": "bends GeO₄ groups"}, {"frequency_cm-1": 307, "symmetry": "Ag", "relative_intensity": null, "raman_active": true, "kinetic_energy": "O 87%", "motion": "stretches Bi–O"}, {"frequency_cm-1": 312, "symmetry": "Bg", "relative_intensity": null, "raman_active": true, "kinetic_energy": "O 83%", "motion": "stretches Bi–O"}, {"frequency_cm-1": 320, "symmetry": "Bg", "relative_intensity": null, "raman_active": true, "kinetic_energy": "O 95%", "motion": "bends GeO₄ groups"}, {"frequency_cm-1": 325, "symmetry": "Bu (⊥ b)", "relative_intensity": 41, "raman_active": false, "kinetic_energy": "O 65%, Ge 32%", "motion": "bends GeO₄ groups"}, {"frequency_cm-1": 333, "symmetry": "Ag", "relative_intensity": null, "raman_active": true, "kinetic_energy": "O 73%, Ge 24%", "motion": "bends GeO₄ groups"}, {"frequency_cm-1": 338, "symmetry": "Ag", "relative_intensity": null, "raman_active": true, "kinetic_energy": "O 94%", "motion": "bends GeO₄ groups"}, {"frequency_cm-1": 348, "symmetry": "Au (∥ b)", "relative_intensity": 11, "raman_active": false, "kinetic_energy": "O 79%, Ge 19%", "motion": "bends GeO₄ groups"}, {"frequency_cm-1": 352, "symmetry": "Bu (⊥ b)", "relative_intensity": 100, "raman_active": false, "kinetic_energy": "O 69%, Ge 30%", "motion": "bends GeO₄ groups"}, {"frequency_cm-1": 360, "symmetry": "Bg", "relative_intensity": null, "raman_active": true, "kinetic_energy": "O 70%, Ge 27%", "motion": "bends GeO₄ groups"}, {"frequency_cm-1": 373, "symmetry": "Bg", "relative_intensity": null, "raman_active": true, "kinetic_energy": "O 77%, Ge 21%", "motion": "bends GeO₄ groups"}, {"frequency_cm-1": 376, "symmetry": "Ag", "relative_intensity": null, "raman_active": true, "kinetic_energy": "O 73%, Ge 25%", "motion": "bends GeO₄ groups"}, {"frequency_cm-1": 385, "symmetry": "Au (∥ b)", "relative_intensity": 1, "raman_active": false, "kinetic_energy": "O 72%, Ge 25%", "motion": "bends GeO₄ groups"}, {"frequency_cm-1": 387, "symmetry": "Ag", "relative_intensity": null, "raman_active": true, "kinetic_energy": "O 85%", "motion": "bends GeO₄ groups"}, {"frequency_cm-1": 392, "symmetry": "Bu (⊥ b)", "relative_intensity": 22, "raman_active": false, "kinetic_energy": "O 86%", "motion": "bends GeO₄ groups"}, {"frequency_cm-1": 414, "symmetry": "Bu (⊥ b)", "relative_intensity": 5, "raman_active": false, "kinetic_energy": "O 96%", "motion": "bends GeO₄ groups"}, {"frequency_cm-1": 424, "symmetry": "Bg", "relative_intensity": null, "raman_active": true, "kinetic_energy": "O 92%", "motion": "bends GeO₄ groups"}, {"frequency_cm-1": 438, "symmetry": "Au (∥ b)", "relative_intensity": 9, "raman_active": false, "kinetic_energy": "O 90%", "motion": "bends GeO₄ groups"}, {"frequency_cm-1": 458, "symmetry": "Bu (⊥ b)", "relative_intensity": 92, "raman_active": false, "kinetic_energy": "O 96%", "motion": "stretches Bi–O"}, {"frequency_cm-1": 480, "symmetry": "Bg", "relative_intensity": null, "raman_active": true, "kinetic_energy": "O 97%", "motion": "stretches Bi–O"}, {"frequency_cm-1": 482, "symmetry": "Au (∥ b)", "relative_intensity": 36, "raman_active": false, "kinetic_energy": "O 95%", "motion": "stretches Bi–O"}, {"frequency_cm-1": 495, "symmetry": "Ag", "relative_intensity": null, "raman_active": true, "kinetic_energy": "O 95%", "motion": "stretches Bi–O"}, {"frequency_cm-1": 684, "symmetry": "Bu (⊥ b)", "relative_intensity": 62, "raman_active": false, "kinetic_energy": "O 84%, Ge 16%", "motion": "stretches Ge–O antisymmetrically"}, {"frequency_cm-1": 692, "symmetry": "Ag", "relative_intensity": null, "raman_active": true, "kinetic_energy": "O 85%, Ge 15%", "motion": "stretches Ge–O antisymmetrically"}, {"frequency_cm-1": 695, "symmetry": "Au (∥ b)", "relative_intensity": 1, "raman_active": false, "kinetic_energy": "O 83%, Ge 17%", "motion": "stretches Ge–O antisymmetrically"}, {"frequency_cm-1": 695, "symmetry": "Bu (⊥ b)", "relative_intensity": 70, "raman_active": false, "kinetic_energy": "O 84%, Ge 16%", "motion": "stretches Ge–O antisymmetrically"}, {"frequency_cm-1": 696, "symmetry": "Bg", "relative_intensity": null, "raman_active": true, "kinetic_energy": "O 85%", "motion": "stretches Ge–O antisymmetrically"}, {"frequency_cm-1": 715, "symmetry": "Au (∥ b)", "relative_intensity": 50, "raman_active": false, "kinetic_energy": "O 85%, Ge 15%", "motion": "stretches Ge–O antisymmetrically"}, {"frequency_cm-1": 716, "symmetry": "Ag", "relative_intensity": null, "raman_active": true, "kinetic_energy": "O 84%, Ge 16%", "motion": "stretches Ge–O antisymmetrically"}, {"frequency_cm-1": 722, "symmetry": "Ag", "relative_intensity": null, "raman_active": true, "kinetic_energy": "O 85%", "motion": "stretches Ge–O antisymmetrically"}, {"frequency_cm-1": 723, "symmetry": "Au (∥ b)", "relative_intensity": 68, "raman_active": false, "kinetic_energy": "O 86%", "motion": "stretches Ge–O antisymmetrically"}, {"frequency_cm-1": 739, "symmetry": "Bu (⊥ b)", "relative_intensity": 98, "raman_active": false, "kinetic_energy": "O 86%", "motion": "stretches Ge–O antisymmetrically"}, {"frequency_cm-1": 742, "symmetry": "Bg", "relative_intensity": null, "raman_active": true, "kinetic_energy": "O 84%, Ge 16%", "motion": "stretches Ge–O antisymmetrically"}, {"frequency_cm-1": 756, "symmetry": "Bg", "relative_intensity": null, "raman_active": true, "kinetic_energy": "O 84%, Ge 16%", "motion": "stretches Ge–O antisymmetrically"}, {"frequency_cm-1": 775, "symmetry": "Bu (⊥ b)", "relative_intensity": 0, "raman_active": false, "kinetic_energy": "O 100%", "motion": "stretches Ge–O symmetrically"}, {"frequency_cm-1": 778, "symmetry": "Bg", "relative_intensity": null, "raman_active": true, "kinetic_energy": "O 100%", "motion": "stretches Ge–O symmetrically"}, {"frequency_cm-1": 783, "symmetry": "Au (∥ b)", "relative_intensity": 4, "raman_active": false, "kinetic_energy": "O 100%", "motion": "stretches Ge–O symmetrically"}, {"frequency_cm-1": 786, "symmetry": "Ag", "relative_intensity": null, "raman_active": true, "kinetic_energy": "O 100%", "motion": "stretches Ge–O symmetrically"}]}, "ground_state": {"method": "r²SCAN", "program": "dft", "energy_above_hull_meV_per_atom": 51, "magnetic_order": "none"}, "notes_on_the_results": {"notes": ["The second strongest line, at 739 cm⁻¹, is 98% as strong as the strongest, so a small error could make them change places.", "The Born charges, as means over directions and each element's atoms, are 4.47 for Bi, 3.78 for Ge and −2.54 for O. A line's dipole needn't follow from the mean Born charges, since their principal values run from −4.10 to −1.03 for O.", "The remaining notes are on the crystal's structure and ground state.", "Another structure of this formula, one from the Materials Project in space group Cmc2_1, lies 43 meV per atom below the crystal.", "The ground state's band edges weren't searched for again with spin–orbit coupling, so its gap with that may be too wide.", "Without spin–orbit coupling, a wide gap in r²SCAN of an oxide of Bi is typically within about 10% of the measured edge of absorption."]}, "run_times": {"this_property": ["r²SCAN DFPT Γ-point phonons, permittivity and Born charges with their ground state (32 atoms, 24 k-points, further k-points of its own for the field's response): 2.5 min on 16 vCPUs (Intel Xeon).", "r²SCAN DFPT Γ-point phonons with their ground state (32 atoms, 72 k-points): 4.4 min on 16 vCPUs (Intel Xeon).", "Together these used 1.8 vCPU-hours."]}}